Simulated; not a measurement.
{"formula": "Co2Zn2Ge", "space_group": "P-3m1", "property": "magnetic ground state among collinear orders", "method": {"name": "r²SCAN", "program": "dft", "known_error": "On metals of V to Ni other than oxides and halides in our tests, it told rightly whether a magnet has a net moment or is an antiferromagnet in 82 of 96, made strong magnets' net moments 14% too large on average, and gave moments to 13 of 22 that have no magnetic order. Its competing phases and elements may have used any of our builds. Put on one zero, their energies agreed within 0.13 meV per atom in nine of ten, but about one magnetic run in fifty ended in another state."}, "notes": ["The moments are spins alone, and a site's is that within a sphere whose radius is about 0.4 of its atom's shortest bond.", "r²SCAN puts the magnetic metals Cr, Fe and Co too low in energy beside many of their compounds, so one that has been made can seem unstable, most of all where that element is among its competing phases.", "Plain r²SCAN's moments in the antiferromagnetic metals that we tested were about right where the measured ones are large, but 1 to 2 μB too high where those are about 2 μB or less. Plain r²SCAN also gives moments, small or large, to many metals that have no magnetic order."], "caution": "Some of these results are doubtful; see the notes after them.", "values": {"magnetic_order": "antiferromagnetic", "kind_of_order_is_decided_in_this_method": true, "net_moment_μB_per_formula_unit": 0.0, "site_moments_μB": {"Co": [1.03, -1.03]}, "list_of_orders": [{"order": "spins opposed in 2/3 of the Co–Co pairs at 2.56 Å, 2/3 at 4.39 Å and 1/3 at 4.70 Å (0.7 μB on Co)", "energy_meV_per_magnetic_atom": -8.7}, {"order": "spins opposed in none of the Co–Co pairs at 2.56 Å, all at 4.39 Å and none at 4.70 Å (0.7 μB on Co)", "energy_meV_per_magnetic_atom": -6.8}, {"order": "the ground state's order (spins opposed in 2/3 of the Co–Co pairs at 2.56 Å, 2/3 at 4.39 Å and none at 4.70 Å)", "energy_meV_per_magnetic_atom": -6.8}, {"order": "spins opposed in 1/3 of the Co–Co pairs at 2.56 Å, 1/3 at 4.39 Å and all at 4.70 Å (0.5 μB on Co)", "energy_meV_per_magnetic_atom": -1.3}, {"order": "spins opposed in all of the Co–Co pairs at 2.56 Å, all at 4.39 Å and all at 4.70 Å (0.3 μB on Co)", "energy_meV_per_magnetic_atom": -0.9}, {"order": "no moments", "energy_meV_per_magnetic_atom": 0}]}, "structure": {"cell": {"a": 3.958, "c": 4.985}, "sites": [["Co", "2d", "1/3", "2/3", 0.1205], ["Zn", "2d", "1/3", "2/3", 0.6208], ["Ge", "1a", 0, 0, 0]], "relaxed_in": "r²SCAN", "starting_structure": "a calculated one from the Alexandria database"}, "ground_state": {"method": "r²SCAN", "program": "dft", "energy_above_hull_meV_per_atom": 120}, "notes_on_the_results": {"notes": ["By their coarse meshes of k-points, the list's energies can be several meV off.", "Spins are opposed in 2/3 of the Co–Co pairs at 2.58 Å. The spins form alternating (012) layers, 2.0 Å apart.", "This is the lowest state found from 11 collinear starts. The list's distances and energies, per Co, are from rougher runs with fewer k-points, on the structure relaxed from parallel spins. With the two compared states relaxed and with the full k-points, this state lies 10.0 meV per Co below the state without moments. The order that is lowest in the list ends 0.4 meV per Co above this one.", "In its magnetic order, a distortion strains the crystal by up to 1.7% and shifts atoms by up to 0.03 Å, which is averaged out in the structure that is given."]}}